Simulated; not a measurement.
{"formula": "Pt3Ag", "space_group": "Cmmm", "property": "orbital make-up of the electronic states", "method": {"name": "r²SCAN, with Löwdin's projections of the states", "program": "our DFT code", "known_error": "In our tests on 61 crystals, our DFT code and VASP agreed within 0.05 eV on a centre and 1 point on a share nine times in ten, but another choice of orbitals often changes a share by 10 to 60% of itself, and typically moves a centre by 0.1 eV, or by 0.3 for an early metal's d and 0.7 for a metal's p."}, "notes": ["Our DFT code projects the states on free atoms' orbitals, made orthogonal by Löwdin's method, and our own script averages over energy, so counts and shares are approximate.", "A shell's centre is the mean energy of the middle 80% of its filled states, over all its element's atoms, and its marks are the means around their 10% and 90% points. Its count includes its share of the bonds, so a formally empty shell has one too.", "Energies are from the Fermi level, and states are counted down to −12 eV. A shell may have gaps between its marks, so its centre is a mean and needn't be a level. Weight in a distant band can pull a mark far out, and the centre too.", "Densities of states are of both spins, and are converged to about 5%, except beside narrow peaks and in dips. Those at the Fermi level are averaged over about 0.1 eV, so beside a steep edge they take in its tail.", "The rest of the states lies in shells that aren't named, such as most elements' outer s, or in no orbital, as between the atoms. Most metals' empty p shells aren't projected on, so their neighbours' counts and shares take in part of that weight.", "These states are calculated without spin–orbit coupling, which would split Pt 5d."], "structure": {"cell": {"a": 5.592, "b": 8.068, "c": 2.766}, "sites": [["Pt", "2a", 0, 0, 0], ["Pt", "4f", 0.25, 0.25, 0.5], ["Ag", "2b", 0.5, 0, 0]], "relaxed_in": "r²SCAN", "starting_structure": "a calculated one from the Alexandria database"}, "values": {"filled_shells": {"Pt 5d": {"electrons_per_atom": 9.0, "centre_eV": -3.04, "lower_mark_eV": -5.8, "upper_mark_eV": -0.7}, "Ag 4d": {"electrons_per_atom": 9.8, "centre_eV": -4.29, "lower_mark_eV": -6.0, "upper_mark_eV": -1.8}}, "states_at_the_fermi_level_per_eV_per_atom": 0.8, "mean_states_per_eV_per_atom_in_ranges_from_the_fermi_level": {"−1.5 to 0 eV": 1.32, "−0.3 to 0 eV": 0.84, "0 to 0.3 eV": 0.8, "0 to 1.5 eV": 0.43}, "shares_at_the_fermi_level_percent": {"Pt 5d": 89, "Ag 4d": 2, "the rest": 9}, "states_at_the_fermi_level_per_eV_per_atom_of_its_element": {"Pt 5d": 0.96, "Ag 4d": 0.068}}, "ground_state": {"method": "r²SCAN", "program": "our DFT code", "energy_above_hull_meV_per_atom": 6, "magnetic_order": "none"}, "notes_on_the_results": {"notes": ["Within 1.5 eV of the Fermi level the density of states, per eV and atom and averaged over about 0.1 eV, is highest (1.89) at −0.80 eV. Within 1.5 eV of the Fermi level it is lowest (0.27) at the upper end of that range."]}, "run_times": {"this_property": ["Our DFT code, r²SCAN single point with density of states (4 atoms, 832 k-points, 4,704-point k-mesh for the density of states): 80 s on 4 vCPUs (Intel Xeon)."]}}